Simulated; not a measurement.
{"formula": "Nd4V5Si4O22", "space_group": "P-1", "property": "relaxed structure and formation energy", "method": {"name": "r²SCAN+U (U = 1 eV on V)", "program": "our DFT code", "known_error": "On oxides and halides with a U in our tests, it missed measured formation enthalpies by 0.03 eV per atom and volumes by 1% on average. Its competing phases and elements may have used any of our builds. Put on one zero, their energies agreed within 0.13 meV per atom in nine of ten, but about one magnetic run in fifty ended in another state."}, "notes": ["DFT took every step of the relaxation. No distortion of lower symmetry was looked for, except any that an order of spins or orbitals brings, so the crystal may be unstable against one.", "The hull is built from a list of measured and predicted phases of these elements, in the same method. Most of those were relaxed by a learned potential and then loosely by DFT, which in a few left the potential's cell as it was.", "The energies of the metals with a U, and of O₂, F₂ and Cl₂, each have a shift that is fitted to measured formation enthalpies.", "A label such as Nd1 counts that element's sites, in the structure's order.", "The formation energy is relative to double hcp Nd, V's fitted energy, diamond Si and O₂'s fitted energy.", "Nd is calculated as trivalent, with its 4f electrons held in the core, so their moment and levels are left out. Its PAW file is pslibrary's, regenerated with an added f projector that was set by agreement with VASP.", "Holding 4f in the core leaves false steps in formation energy from one lanthanide to the next. In our tests against measurement, and relative to La₂O₃, the sesquioxides in plain r²SCAN are bound too weakly by 0.4 eV for each Pr, 0.25 for Nd and 0.1 for Sm, and too strongly by up to 0.1 for Tb to Er and 0.2 for Tm. Gd's and Lu's, with 4f in the valence, are 0.15 and 0.2 too weak on that scale. The steps are smaller in alloys. The energy above the hull mostly cancels these steps. A frozen 4f shell overstates the lanthanides' contraction. In our r²SCAN tests against measured cells, insulators' volumes were typically 2% too large with Pr or Nd and 1 to 2% too small with Dy to Tm, against 0.5% too large with Y, La or Lu.", "In our tests on oxides, the gap in r²SCAN with a U missed measured ones by 0.5 eV on average, and was about as often too wide as too narrow.", "r²SCAN+U can choose the wrong magnetic order, or give one to a crystal that really has none.", "With a U, an order of the d orbitals can distort a crystal far more than it really does."], "caution": "Some of these results are doubtful; see the notes after them.", "values": {"formation_energy_eV_per_atom": -3.166, "energy_above_hull_meV_per_atom": 0, "band_gap_eV": 0.34, "gap_is_direct": false, "least_direct_gap_eV": 0.38, "density_g_per_cm3": 5.28, "volume_Å3_per_atom": 11.64, "magnetic_order_without_4f_moments": "ferromagnetic", "kind_of_order_is_decided_in_this_method": false, "net_moment_without_4f_moments_μB_per_formula_unit": 9.0, "dimensions_of_bonding": 3, "is_polar": false, "nearest_neighbours_Å": {"Si–O": 1.59, "V–O": 1.95, "Nd–O": 2.4}, "neighbours": {"Nd1 and Nd2": "9 O at 2.40 to 2.90 Å [more O from 3.20 Å]", "V1, V3 and V5": "6 O at 1.96 to 2.09 Å [VO₆ octahedron, angles 85 to 95°]", "V2": "6 O (2 at 1.95, 2 at 2.05 and 2 at 2.12 Å) [VO₆ octahedron, angles 78 to 102°]", "V4": "6 O (4 at 1.97 and 2 at 1.98 Å) [VO₆ octahedron, angles 86 to 94°]", "Si1 and Si2": "4 O at 1.59 to 1.65 Å [SiO₄ tetrahedron, angles 100 to 114°]", "O1, O4, O9 and O11": "1 Si at 1.61 to 1.65 Å, 1 V at 1.99 to 2.12 Å (Si–O–V 124 to 138°) and 2 Nd at 2.49 to 2.73 Å", "O2": "1 Si at 1.60 Å, 1 V at 1.95 Å (Si–O–V 143°) and 1 Nd at 2.79 Å", "O3 and O10": "3 V at 1.96 to 2.01 Å and 1 Nd at 2.53 to 2.69 Å", "O5 and O7": "2 V at 1.97 to 2.04 Å (89 to 90° apart) and 2 Nd at 2.40 to 2.44 Å", "O6": "2 Si at 1.61 and 1.63 Å (166° apart) and 1 Nd at 2.90 Å", "O8": "1 Si at 1.59 Å and 2 Nd at 2.46 and 2.52 Å"}, "shortest_distances_of_other_pairs_Å": {"V–V": 2.81, "Nd–V": 3.1, "Si–Si": 3.21, "V–Si": 3.24, "Nd–Si": 3.28, "Nd–Nd": 3.81}, "lowest_mixture_of_other_formulas": [{"formula": "Nd2Si2O7", "space_group": "P2_1/c", "share_of_atoms": 0.55, "formation_energy_eV_per_atom": -3.54, "structure_is_from": "the Materials Project"}, {"formula": "V2O3", "space_group": "C2/c", "share_of_atoms": 0.25, "formation_energy_eV_per_atom": -2.517, "structure_is_from": "the Materials Project"}, {"formula": "V2SiO5", "space_group": "Fddd", "share_of_atoms": 0.114, "formation_energy_eV_per_atom": -2.754, "structure_is_from": "Alexandria"}, {"formula": "NdVO4", "space_group": "I4_1/amd", "share_of_atoms": 0.086, "formation_energy_eV_per_atom": -3.18, "structure_is_from": "the Materials Project"}], "energy_above_that_mixture_meV_per_atom": -3}, "measured": ["Measured at 293 K, in space group C2/m: a = 13.377 Å, b = 5.589 Å, c = 10.983 Å and β = 100.61° (Chen et al., Acta Crystallographica C, 1996; COD 2005334). The relaxed volume is 1.0% larger. The relaxed crystal is less symmetric than the measured one: its cell's shape differs by strains of up to 0.5%, and its atoms are displaced by up to 0.20 Å.", "Measured on Nd4V5Si4O22 (C2/m): volume 11.53 Å³/atom (293 K, diffraction)."], "structure": {"cell": {"a": 5.614, "b": 7.236, "c": 11.041, "alpha": 80.16, "beta": 89.72, "gamma": 67.55}, "sites": [["Nd", "2i", 0.1332, 0.7125, 0.2568], ["Nd", "2i", 0.4152, 0.145, 0.251], ["V", "1a", 0, 0, 0], ["V", "1b", 0, 0, 0.5], ["V", "1c", 0, 0.5, 0], ["V", "1d", 0.5, 0, 0], ["V", "1e", 0.5, 0.5, 0], ["Si", "2i", 0.2011, 0.5921, 0.7293], ["Si", "2i", 0.3669, 0.2754, 0.5428], ["O", "2i", 0.0137, 0.4511, 0.1835], ["O", "2i", 0.0624, 0.8229, 0.6604], ["O", "2i", 0.1503, 0.7001, 0.0143], ["O", "2i", 0.2165, 0.1209, 0.5835], ["O", "2i", 0.2383, 0.0448, 0.868], ["O", "2i", 0.2466, 0.4367, 0.6348], ["O", "2i", 0.2723, 0.9557, 0.1297], ["O", "2i", 0.3233, 0.3747, 0.4009], ["O", "2i", 0.3298, 0.8441, 0.408], ["O", "2i", 0.3607, 0.2863, 0.0221], ["O", "2i", 0.4649, 0.548, 0.8079]], "relaxed_in": "r²SCAN+U (U = 1 eV on V)", "before_relaxation": {"source": "a measured one from the Crystallography Open Database", "space_group": "C2/m", "cell": {"a": 13.377, "b": 5.589, "c": 10.983, "beta": 100.61}, "sites": [["Nd", "4i", 0.1434, 0, 0.2567], ["Nd", "4i", 0.4282, 0, 0.2506], ["V", "2a", 0, 0, 0], ["V", "2b", 0, 0.5, 0], ["V", "2c", 0, 0, 0.5], ["V", "4e", 0.25, 0.25, 0], ["Si", "4i", 0.2048, 0, 0.7297], ["Si", "4i", 0.3628, 0, 0.5429], ["O", "4i", 0.0906, 0, 0.6577], ["O", "4i", 0.1499, 0, 0.0152], ["O", "4i", 0.2847, 0, 0.6377], ["O", "4i", 0.3113, 0, 0.401], ["O", "4i", 0.3561, 0, 0.0225], ["O", "8j", 0.0216, 0.2502, 0.133], ["O", "8j", 0.0678, 0.265, 0.413], ["O", "8j", 0.2257, 0.2382, 0.8137]]}}, "notes_on_the_results": {"notes": ["The crystal's relaxation began in space group C2/m with 35 atoms in the primitive cell, and didn't keep that symmetry.", "Through its 9 O, Nd1 shares faces with 1 Nd and 1 V, edges with 2 Nd, 3 V and 2 Si, and corners with 2 V and 3 Si. Through its 9 O, Nd2 shares faces with 1 Nd and 1 V, edges with 2 Nd, 3 V and 2 Si, and corners with 3 V and 2 Si. Through their 6 O, V1 and V4 each share faces with 2 Nd, edges with 2 V, and corners with 4 Nd and 4 V (V–O–V 132 to 134°). Through its 6 O, V2 shares edges with 4 Nd, and corners with 2 Nd and 6 Si. Through their 6 O, V3 and V5 each share edges with 4 Nd and 2 V, and corners with 4 V (V–O–V 132 to 134°) and 2 Si. Through its 4 O, Si1 shares edges with 2 Nd, and corners with 2 Nd, 3 V and 1 Si (Si–O–Si 166°). Through its 4 O, Si2 shares edges with 2 Nd, and corners with 3 Nd, 2 V and 1 Si (Si–O–Si 166°).", "No other structure of this formula was found to lie lower.", "The magnetic order is undecided, since the lowest states are too close to rank with confidence.", "Occupations of the d shells' natural orbitals, out of 1 for each spin, with U = 1 eV on V: V1, majority 0.98, 0.77, 0.28, 0.26, 0.22 and minority 0.24, 0.23, 0.11, 0.09, 0.08; V4, majority 0.98, 0.45, 0.32, 0.31, 0.27 and minority 0.28, 0.26, 0.13, 0.12, 0.09; V2, majority 0.99 × 2, 0.26, 0.19, 0.13 and minority 0.22, 0.18, 0.09, 0.06 × 2; V3, majority 0.96, 0.89, 0.29, 0.25, 0.18 and minority 0.24, 0.21, 0.10, 0.08 × 2. Other sites are left out.", "The electrons with a U may settle in several states, and this is the lowest that a search found in this cell. The orbitals with a U have less symmetry than the starting structure, and the atoms were free to follow.", "The band gap is indirect, from a point near k = (0.37, 0.7, 0.37) to the zone-boundary point k = (0.5, 0.5, 0.5). Both edges of the gap belong to the majority spin. The least direct gap within one spin lies at the zone-boundary point k = (0.5, 0.5, 0.5). Here k is in the reciprocal axes of the conventional cell."]}, "run_times": {"relaxation_and_ground_state": ["The learned potential PET-OMat, first guess at the structure, which DFT may not use (35 atoms): 10 s on 4 vCPUs (Intel Xeon).", "Our DFT code, r²SCAN+U single point, 110 runs: from 13 s (35 atoms, 18 k-points, spin-polarised, light settings) to 9.3 min (70 atoms, 64 k-points, spin-polarised) on 16 vCPUs (AMD EPYC), summing to 2.1 h.", "Our DFT code, r²SCAN+U single point (35 atoms, 30 k-points, light settings): 29 s on 4 vCPUs (AMD EPYC).", "Our DFT code, r²SCAN+U search for the lowest filling of the orbitals, 5 runs (35 atoms, spin-polarised, light settings): from 53 s (6 k-points) to 8.8 min (9 k-points) on 4 vCPUs (AMD EPYC), summing to 28 min.", "Our DFT code, r²SCAN+U search for the lowest filling of the orbitals (70 atoms, 4 k-points, spin-polarised, light settings): 62 s on 16 vCPUs (AMD EPYC).", "Our DFT code, r²SCAN+U relaxation, 14 runs (spin-polarised): from 33 s (35 atoms, 30 k-points, 5 steps) to 22 min (70 atoms, 24 k-points, 21 steps) on 16 vCPUs (AMD EPYC), summing to 1.9 h.", "Our DFT code, r²SCAN+U single point with band energies, 3 runs (35 atoms, 105 k-points, spin-polarised): from 65 s (bands at 15 k-points) to 1.9 min (bands at 195 k-points) on 16 vCPUs (AMD EPYC), summing to 4.4 min.", "Together these used 68 vCPU-hours."]}}